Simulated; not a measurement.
{"material": "amorphous SiO₂/largely crystalline HfO₂ with an oxide layer of In, at 3.6×10¹⁴ cations/cm²", "family": "thinner and thicker dipole layers between amorphous silica and largely crystalline hafnia", "design": {"dopant": "In", "codopant": null, "share": 50, "cations": 4}, "added_cations_1e14_per_cm2": {"In": 3.63}, "method": "Learned potentials made this structure. NEP89 quenched the two films, and PET-MAD relaxed them, and then, with every mass set to 25 u, melted the middle of the stack at 5000 K, held it at 3200 K for 4.5 ps, cooled it to 1400 K in 9 ps and then to 100 K, and relaxed it. r²SCAN at 500 eV (PAW, Γ point, dipole correction) then relaxed it for up to 12 steps, towards 0.12 eV/Å. Atoms tagged 0 stayed where the potentials put them, and those tagged 2 moved as one body. The undoped stacks' and crystalline oxides' values were calculated beforehand in the DFT code, with the same PAW files. A threshold shift is the vacuum step of a blank, which is the same stack with a layer of HfO₂, less this stack's. The blank's layer has as many cations as this one. What HSE06 adds to the blank is taken from a blank with eight. No cell was tested for whether bonds still join the silica to the hafnia.", "check_against_measurements": "At this dose the method failed its check. With La, Al and Y, mean shifts from the blank were 0.165 V off, where predicting no shift gives 0.166, though the three came out in the measured order. From the stack with no layer, which wasn't the check's zero, they were 0.05 V off. The measured values were interpolated or scaled from other doses, and the other elements and quantities are unchecked at this one. No measured shift was compared for In.", "limits": "There is no silicon channel, gate metal or fixed charge, and the layer was put at the interface by hand. The potentials have no explicit long-range electrostatics. PET-MAD's energies favour large dipoles more than r²SCAN's do, so it probably exaggerates differences between layers. The slab's free faces can set its gap. The melt's height is fixed by an assumed volume for each oxide, which the added thickness mostly repeats.", "note": "This is one small glass. Its step scatters from glass to glass by 0.6 to 1.2 V, depending on the layer, so only the mean of many is a prediction. A state's shares are as the DFT code divides it among the atoms, and another division would give other shares.", "zero_of_the_shifts": "The blank only adds HfO₂ to HfO₂, which should shift nothing, yet its vacuum step lies 0.21 ± 0.05 V from that of the stack with no layer, for an unknown cause. So the zero of these shifts is unsure by about that much, and those from the blank were mostly more negative than the measured ones. This layer's mean shift is negative from the blank and positive from the stack with no layer, so the calculation doesn't show which way it moves a threshold.", "threshold_shift_of_all_cells_V": {"mean": -0.152, "standard_error": 0.062, "cells": 127, "mean_from_the_stack_with_no_layer": 0.06}, "r2SCAN": {"vacuum_step_hafnia_less_silica_eV": -1.629, "slab_gap_eV": 3.412, "highest_filled_state_shares": {"O": 0.94, "Si": 0.03, "Hf": 0.02, "In": 0.0}, "lowest_empty_state_shares": {"O": 0.54, "Si": 0.04, "Hf": 0.22, "In": 0.21}, "threshold_shift_V": 1.304, "largest_force_left_eV_per_angstrom": 0.079, "dopants": {"In": {"effective_coordination_number": 4.37, "oxygen_bond_angstrom": 2.088, "share_of_its_oxygens_on_Si": 0.53, "share_of_its_oxygens_on_Hf": 0.63}}, "Si_O_Si_bridges": 39, "oxygens_on_one_Si": 19, "O_O_bonds": 0}, "structure_from_the_learned_potentials": {"cell_angstrom": [10.5, 10.5, 28.0], "elements": "O Si O O O O Si O O O Si O O O Si O O Si O Si O Si O O O Si O Si Si O Si Si O O O O Si O O O O O Si O O O O O Si Si Si Si O O O O O O O O Si O O Si Si Si O O Si O Si O Hf O O O Hf Hf Hf O O O Hf Hf O O O Hf Hf O O Hf O O O O Hf O O Hf Hf Hf O O O O O O Hf O Hf O O O O O Hf O Hf Hf O Hf O Hf O O O O O O Hf O Hf O O O O O Hf Hf O O O O O O In In O O O O In In", "tags": "1010111101100101101110101000101111011100001000010010101001000001011011002222222111221221121211111221122211222111212121212121212122112212121112111111111111", "positions_angstrom": [[8.688, 4.819, 12.666], [9.276, 6.598, 8.868], [2.937, 7.517, 10.488], [2.996, 5.014, 5.151], [8.524, 3.426, 10.34], [7.679, 9.388, 12.146], [9.884, 7.91, 15.502], [9.653, 0.758, 12.46], [1.563, 6.036, 6.882], [8.683, 6.148, 10.302], [0.524, 1.583, 12.506], [9.256, 2.443, 7.435], [2.486, 1.594, 8.875], [7.522, 0.885, 13.966], [8.118, 1.306, 7.324], [7.366, 1.299, 11.368], [4.384, 0.728, 17.382], [5.619, 5.34, 8.422], [5.362, 8.712, 10.669], [3.742, 8.92, 10.393], [0.261, 4.82, 10.981], [3.418, 9.474, 7.405], [2.87, 3.921, 10.232], [8.483, 7.932, 8.349], [6.084, 2.081, 15.905], [4.455, 5.193, 5.854], [5.246, 6.572, 5.491], [1.819, 4.564, 6.218], [7.158, 0.87, 15.536], [4.248, 5.209, 7.512], [4.686, 3.815, 10.928], [1.709, 2.776, 9.727], [3.021, 2.823, 13.959], [0.472, 3.014, 13.32], [0.328, 7.123, 8.814], [6.386, 7.114, 12.503], [8.065, 0.437, 12.504], [1.08, 1.964, 11.012], [0.644, 3.569, 8.722], [4.739, 2.2, 7.568], [10.146, 8.079, 6.44], [4.772, 8.794, 6.829], [6.217, 8.663, 12.042], [6.522, 4.073, 7.903], [7.016, 1.912, 6.29], [3.622, 9.763, 9.008], [6.17, 6.789, 7.95], [5.911, 2.996, 10.218], [5.922, 2.996, 6.812], [5.887, 7.631, 6.576], [7.33, 2.297, 10.1], [8.675, 8.676, 6.924], [4.873, 4.783, 12.302], [8.685, 10.321, 6.973], [3.15, 9.946, 11.494], [0.257, 4.085, 6.115], [2.465, 3.141, 6.739], [8.45, 7.482, 14.975], [2.119, 8.528, 7.258], [7.323, 1.287, 8.739], [10.026, 3.853, 7.568], [3.101, 0.407, 6.672], [5.366, 3.873, 5.552], [5.572, 5.898, 13.256], [0.922, 7.451, 7.321], [9.149, 4.778, 11.136], [4.408, 6.87, 14.042], [9.201, 5.213, 7.969], [1.767, 3.852, 13.817], [5.065, 5.204, 9.922], [3.167, 1.871, 7.42], [7.318, 8.254, 6.086], [9.724, 2.425, 21.32], [8.369, 9.429, 22.78], [3.118, 5.925, 22.79], [8.368, 5.924, 22.782], [9.737, 5.924, 21.313], [7.067, 4.172, 22.419], [9.736, 9.426, 21.311], [9.637, 2.4, 19.134], [5.284, 9.56, 13.093], [4.577, 8.228, 16.835], [1.822, 7.674, 22.42], [7.074, 7.675, 22.411], [2.666, 6.447, 16.577], [8.31, 0.689, 20.83], [5.919, 2.427, 22.848], [8.914, 7.764, 18.735], [5.751, 9.589, 17.804], [3.06, 4.167, 20.839], [7.01, 3.828, 18.279], [1.814, 0.677, 22.427], [7.202, 8.327, 18.151], [4.183, 9.389, 19.178], [3.721, 0.285, 14.805], [4.243, 5.96, 19.115], [4.654, 8.884, 14.889], [0.666, 2.425, 22.849], [5.589, 4.172, 21.035], [2.858, 0.492, 18.565], [3.006, 4.358, 18.735], [4.484, 5.925, 21.317], [0.341, 4.172, 21.037], [5.929, 5.93, 22.84], [6.396, 5.211, 14.438], [4.139, 3.738, 17.11], [3.073, 7.677, 20.836], [5.588, 0.679, 21.035], [4.472, 2.426, 21.326], [2.1, 9.364, 17.571], [1.687, 10.179, 15.588], [1.225, 3.942, 17.98], [5.93, 9.424, 22.841], [9.324, 4.768, 16.532], [5.599, 7.677, 21.023], [8.452, 0.934, 16.486], [7.067, 0.678, 22.418], [1.61, 4.568, 15.272], [4.484, 9.427, 21.319], [3.585, 0.85, 12.737], [3.11, 2.428, 22.808], [3.153, 7.539, 18.36], [8.311, 4.166, 20.831], [8.89, 4.09, 18.446], [0.677, 5.928, 22.844], [9.469, 5.858, 19.164], [3.118, 9.428, 22.791], [6.625, 0.806, 18.528], [0.34, 0.679, 21.036], [3.059, 0.689, 20.84], [2.448, 6.508, 14.6], [0.456, 6.828, 14.888], [1.816, 4.172, 22.426], [8.361, 2.427, 22.799], [4.004, 2.459, 19.232], [0.351, 7.676, 21.027], [1.575, 0.668, 13.383], [8.324, 7.677, 20.826], [5.661, 2.505, 17.886], [0.756, 5.593, 16.982], [9.71, 9.506, 19.169], [0.676, 9.422, 22.842], [1.664, 6.278, 18.757], [10.388, 9.434, 15.358], [1.943, 1.294, 16.815], [10.079, 7.472, 17.1], [8.397, 5.435, 14.583], [1.996, 5.797, 10.793], [2.615, 8.555, 14.768], [4.16, 2.363, 11.703], [6.283, 9.954, 15.807], [2.162, 5.225, 12.962], [3.651, 2.235, 15.79], [8.691, 0.691, 18.541]]}, "structure_after_r2SCAN": {"cell_angstrom": [10.5, 10.5, 28.0], "elements": "O Si O O O O Si O O O Si O O O Si O O Si O Si O Si O O O Si O Si Si O Si Si O O O O Si O O O O O Si O O O O O Si Si Si Si O O O O O O O O Si O O Si Si Si O O Si O Si O Hf O O O Hf Hf Hf O O O Hf Hf O O O Hf Hf O O Hf O O O O Hf O O Hf Hf Hf O O O O O O Hf O Hf O O O O O Hf O Hf Hf O Hf O Hf O O O O O O Hf O Hf O O O O O Hf Hf O O O O O O In In O O O O In In", "tags": "1010111101100101101110101000101111011100001000010010101001000001011011002222222111221221121211111221122211222111212121212121212122112212121112111111111111", "positions_angstrom": [[8.571, 4.803, 12.612], [9.276, 6.598, 8.868], [2.903, 7.479, 10.381], [2.996, 5.014, 5.151], [8.463, 3.417, 10.307], [7.652, 9.347, 12.021], [9.722, 7.985, 15.3], [9.572, 0.748, 12.282], [1.563, 6.036, 6.882], [8.644, 6.158, 10.283], [0.413, 1.598, 12.436], [9.256, 2.443, 7.435], [2.486, 1.594, 8.875], [7.466, 0.858, 13.84], [8.118, 1.306, 7.324], [7.235, 1.286, 11.314], [4.244, 0.803, 17.201], [5.619, 5.34, 8.422], [5.318, 8.677, 10.602], [3.701, 8.879, 10.357], [0.182, 4.791, 10.95], [3.418, 9.474, 7.405], [2.849, 3.944, 10.186], [8.483, 7.932, 8.349], [5.949, 2.124, 15.7], [4.455, 5.193, 5.854], [5.246, 6.572, 5.491], [1.819, 4.564, 6.218], [7.036, 0.911, 15.382], [4.248, 5.209, 7.512], [4.624, 3.836, 10.872], [1.714, 2.778, 9.707], [2.858, 2.86, 13.789], [0.315, 3.023, 13.241], [0.328, 7.123, 8.814], [6.311, 7.096, 12.445], [7.992, 0.404, 12.386], [1.11, 1.957, 11.0], [0.644, 3.569, 8.722], [4.739, 2.2, 7.568], [10.146, 8.079, 6.44], [4.772, 8.794, 6.829], [6.18, 8.642, 11.962], [6.522, 4.073, 7.903], [7.016, 1.912, 6.29], [3.622, 9.763, 9.008], [6.17, 6.789, 7.95], [5.846, 3.011, 10.162], [5.922, 2.996, 6.812], [5.887, 7.631, 6.576], [7.259, 2.305, 10.07], [8.675, 8.676, 6.924], [4.764, 4.774, 12.267], [8.685, 10.321, 6.973], [3.063, 9.866, 11.472], [0.257, 4.085, 6.115], [2.465, 3.141, 6.739], [8.286, 7.555, 14.788], [2.119, 8.528, 7.258], [7.323, 1.287, 8.739], [10.026, 3.853, 7.568], [3.101, 0.407, 6.672], [5.366, 3.873, 5.552], [5.45, 5.913, 13.195], [0.922, 7.451, 7.321], [9.072, 4.766, 11.1], [4.276, 6.907, 13.919], [9.201, 5.213, 7.969], [1.61, 3.899, 13.687], [5.055, 5.233, 9.914], [3.167, 1.871, 7.42], [7.318, 8.254, 6.086], [9.568, 2.514, 21.126], [8.213, 9.518, 22.587], [2.963, 6.014, 22.597], [8.213, 6.014, 22.588], [9.581, 6.013, 21.12], [6.912, 4.262, 22.226], [9.581, 9.515, 21.118], [9.502, 2.471, 18.963], [5.265, 9.564, 12.995], [4.444, 8.297, 16.684], [1.666, 7.764, 22.227], [6.918, 7.765, 22.218], [2.529, 6.493, 16.418], [8.155, 0.778, 20.636], [5.763, 2.516, 22.655], [8.77, 7.852, 18.548], [5.611, 9.67, 17.646], [2.905, 4.257, 20.646], [6.893, 3.886, 18.072], [1.658, 0.766, 22.234], [7.05, 8.401, 17.999], [4.031, 9.479, 19.0], [3.623, 0.324, 14.646], [4.09, 6.046, 18.93], [4.533, 8.918, 14.746], [0.511, 2.514, 22.656], [5.434, 4.262, 20.842], [2.712, 0.571, 18.365], [2.876, 4.446, 18.53], [4.329, 6.015, 21.124], [0.185, 4.262, 20.844], [5.773, 6.02, 22.646], [6.246, 5.256, 14.408], [4.0, 3.806, 16.903], [2.917, 7.766, 20.642], [5.433, 0.768, 20.842], [4.316, 2.516, 21.133], [1.958, 9.435, 17.398], [1.536, 10.243, 15.377], [1.064, 4.045, 17.834], [5.774, 9.513, 22.648], [9.188, 4.838, 16.38], [5.444, 7.766, 20.83], [8.327, 1.024, 16.329], [6.912, 0.767, 22.225], [1.462, 4.633, 15.128], [4.328, 9.516, 21.126], [3.464, 0.866, 12.605], [2.954, 2.517, 22.615], [2.997, 7.634, 18.176], [8.156, 4.255, 20.638], [8.765, 4.164, 18.282], [0.522, 6.018, 22.651], [9.318, 5.947, 18.974], [2.962, 9.517, 22.598], [6.482, 0.893, 18.346], [0.185, 0.769, 20.843], [2.904, 0.778, 20.647], [2.3, 6.569, 14.446], [0.31, 6.9, 14.715], [1.66, 4.262, 22.233], [8.205, 2.516, 22.606], [3.88, 2.555, 19.038], [0.195, 7.765, 20.833], [1.437, 0.668, 13.327], [8.168, 7.767, 20.633], [5.534, 2.586, 17.672], [0.599, 5.697, 16.828], [9.576, 9.588, 18.982], [0.521, 9.512, 22.649], [1.494, 6.403, 18.578], [10.237, 9.503, 15.154], [1.807, 1.36, 16.623], [9.906, 7.563, 16.904], [8.249, 5.488, 14.49], [1.888, 5.807, 10.687], [2.488, 8.607, 14.614], [4.101, 2.351, 11.6], [6.159, 10.009, 15.672], [2.03, 5.263, 12.832], [3.52, 2.28, 15.609], [8.548, 0.77, 18.363]]}, "run_times": ["melt and quench of 2 cells with the learned potential PET-MAD, 64 runs (154 atoms): 1,990 to 5,156 s each on 4 vCPUs (AMD EPYC, Intel Xeon).", "r²SCAN relaxation, 127 runs (154 atoms): 94 to 569 s each on 16 vCPUs (AMD EPYC, Intel Xeon).", "HSE06 single point, 4 runs (154 atoms): 332 to 412 s each on 16 vCPUs (AMD EPYC)."]}